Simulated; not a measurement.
{"formula": "Ti3FeB7", "space_group": "Cmcm", "property": "Bader charges", "method": {"name": "r²SCAN, with Bader's analysis of the density", "program": "our DFT code", "known_error": "In our tests on over 100 crystals, our DFT code's and VASP's mean charges of an element differed by 0.01 e in the median, and by about 0.3 e at most, in perchlorates, where our DFT code's match a calculation with all the electrons."}, "notes": ["Sites are numbered by element in the order of the structure's list, and are given only where an element's atoms differ by 0.05 e or more.", "A Bader charge is not an oxidation state: in a salt it's usually smaller, and in an alloy it also counts how the atoms share the space.", "Our own script averages the atoms' charges, and gives any maximum of the density on a bond between two like atoms of a non-metal or metalloid to those atoms.", "Electrons between the atoms, as in an electride, count as an atom's unless the density has a maximum there.", "The remaining notes are on the crystal's structure and ground state.", "r²SCAN puts the magnetic metals Cr, Fe and Co too low in energy beside many of their compounds, so one that has been made can seem unstable, most of all where that element is among its competing phases."], "values": {"mean_charges_e": {"Ti": 1.52, "Fe": 0.34, "B": -0.7}, "charges_of_unlike_sites_e": {"Ti1": 1.48, "Ti2": 1.54, "B1": -0.95, "B2": -0.74, "B3": -0.62, "B4": -0.61}, "mean_basin_volumes_Å3": {"Ti": 8.8, "Fe": 8.7, "B": 8.4}}, "structure": {"cell": {"a": 3.088, "b": 14.058, "c": 8.671}, "sites": [["Ti", "4c", 0, 0.2477, 0.25], ["Ti", "8f", 0, 0.1068, 0.5515], ["Fe", "4c", 0, 0.0476, 0.25], ["B", "4c", 0, 0.4338, 0.25], ["B", "8f", 0, 0.2722, 0.5325], ["B", "8f", 0, 0.3678, 0.6513], ["B", "8f", 0, 0.486, 0.5943]], "relaxed_in": "r²SCAN", "starting_structure": "a calculated one from the Alexandria database"}, "ground_state": {"method": "r²SCAN", "program": "our DFT code", "energy_above_hull_meV_per_atom": 122, "magnetic_order": "none"}, "run_times": {"this_property": ["Our DFT code, r²SCAN single point with Bader charges (22 atoms, 540 k-points): 34 s on 16 vCPUs (Intel Xeon)."]}}